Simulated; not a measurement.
{"formula": "Ba8Ag2Si", "space_group": "Cm", "property": "Bader charges", "method": {"name": "r²SCAN, with Bader's analysis of the density", "program": "our DFT code", "known_error": "In our tests on over 100 crystals, our DFT code's and VASP's mean charges of an element differed by 0.01 e in the median, and by about 0.3 e at most, in perchlorates, where our DFT code's match a calculation with all the electrons."}, "notes": ["Sites are numbered by element in the order of the structure's list, and are given only where an element's atoms differ by 0.05 e or more.", "A Bader charge is not an oxidation state: in a salt it's usually smaller, and in an alloy it also counts how the atoms share the space.", "Our own script averages the atoms' charges, and gives any maximum of the density on a bond between two like atoms of a non-metal or metalloid to those atoms.", "The remaining notes are on the crystal's structure and ground state.", "r²SCAN can give a metal moments that are too large, or that the real one lacks, and can choose the wrong order."], "caution": "Some of these results are doubtful; see the notes after them.", "structure": {"cell": {"a": 9.98, "b": 14.684, "c": 7.83, "beta": 110.35}, "sites": [["Ba", "2a", 0, 0, 0], ["Ba", "2a", 0.3107, 0, 0.6173], ["Ba", "4b", 0.1449, 0.3093, 0.791], ["Ba", "4b", 0.3627, 0.3696, 0.3928], ["Ba", "4b", 0.4445, 0.1336, 0.1685], ["Ag", "4b", 0.1631, 0.1803, 0.3122], ["Si", "2a", 0.6605, 0, 0.0357]], "relaxed_in": "r²SCAN", "starting_structure": "a calculated one from the Alexandria database"}, "values": {"mean_charges_e": null}, "ground_state": {"method": "r²SCAN", "program": "our DFT code", "energy_above_hull_meV_per_atom": 77, "magnetic_order": "ferromagnetic", "kind_of_order_is_decided_in_this_method": false}, "notes_on_the_results": {"notes": ["A run for this analysis departs from the ground state's: a moment differs by 3.03 μB. So one of the two isn't converged, or they are in different states. For that reason its figures, which follow, don't count as the crystal's values.", "Bader charges, in e, as each element's mean: Ba +0.71, Ag −1.74 and Si −2.23.", "Where an element's atoms differ, their charges by site are: Ba1 +0.92, Ba2 +0.85, Ba3 +0.70, Ba4 +0.68 and Ba5 +0.60.", "The atoms' regions have mean volumes, in Å³, of: Ba 46.9, Ag 55.7 and Si 51.5.", "The remaining notes are on the crystal's structure and ground state.", "The magnetic order is undecided, since a rougher run with opposed spins, which are slight within the atomic spheres, ended near or below parallel spins and wasn't followed up."]}, "run_times": {"this_property": ["Our DFT code, r²SCAN single point with Bader charges (11 atoms, 200 k-points, spin-polarised): 20 min on 16 vCPUs (AMD EPYC)."]}}